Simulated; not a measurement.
{"formula": "NbSe2Cl2", "space_group": "P-1", "property": "point defect", "of": {"defect": "Se vacancy", "site": ["Se", "2i", 0.2684, 0.4539, 0.1455]}, "method": {"name": "r²SCAN+rVV10 supercell at one k-point, searched from several starting structures in PBEsol, corrected for its size, and set against HSE06's band edges", "program": "VASP 6.6.1, with our DFT code for the band edges and the permittivity, and pydefect 0.10.1 for the correction", "known_error": "Seven anion vacancies' levels were 0.6 eV from measured ones on average; formation energies were 0.5 eV off for Schottky and Frenkel pairs, nearly all in halides, and a like calculation of neutral oxygen vacancies was 0.8 eV off."}, "notes": ["Charges from +2 to −2 were calculated, in a supercell of 50 atoms whose images lie 10.3 Å apart. There, at one mean-value k-point, away from Γ, VASP relaxed twelve defect structures with PBEsol, and then, with r²SCAN+rVV10, the best at each charge that the defect held. A relaxation stops, often at its first step in the second functional, once it is predicted to gain under 4 meV more in the first or 8 meV in the second, and that gain is counted. One that runs out of steps may have up to 50 meV left. The size correction (after Kumagai and Oba) uses a static permittivity of 4.8 to 8.5 by axis. Of two sites it is on the one that is lowest at a charge of 0, by 0.00 eV in PBEsol. Its other charges were started only there, and on another site its levels may differ.", "Cl₂ is taken as no richer than at 1000 K and 1 bar, and all else is at 0 K.", "Only the nearest neighbours are listed, so longer bonds may be left out.", "The remaining notes are on the crystal's structure and ground state.", "The gap in r²SCAN+rVV10 is typically 20 to 30% too narrow, by our tests."], "caution": "Some of these results are doubtful; see the notes after them.", "structure": {"cell": {"a": 6.346, "b": 6.54, "c": 7.294, "alpha": 66.94, "beta": 68.6, "gamma": 60.99}, "sites": [["Nb", "2i", 0.128, 0.2427, -0.0001], ["Se", "2i", 0.0837, 0.6048, 0.6672], ["Se", "2i", 0.2684, 0.4539, 0.1455], ["Cl", "2i", 0.1594, 0.9871, 0.7836], ["Cl", "2i", 0.4229, 0.8534, 0.2175]], "relaxed_in": "r²SCAN+rVV10", "starting_structure": "a measured one from the Crystallography Open Database"}, "values": {"host_band_gap_eV": 1.88, "stable_charges": [0], "further_charges_may_be_stable": true, "transition_levels": [], "formation_energy_with_fermi_level_at_valence_band_top_eV": {"0": 0.26}, "formation_energy_with_fermi_level_in_mid_gap_eV": 0.26, "growth_for_these_energies": {"favours_the_defect": "most", "chemical_potentials_from_elements_at_0_K_eV": {"Se": -0.21}, "in_equilibrium_with": ["solid NbSe₂ from the Materials Project", "solid Nb₃SeCl₇ (structure by analogy)"]}, "opposite_growth": {"chemical_potentials_from_elements_at_0_K_eV": {"Se": 0.0}, "in_equilibrium_with": ["elemental Se"], "adds_to_formation_energy_eV": 0.21}}, "ground_state": {"method": "r²SCAN+rVV10", "program": "our DFT code", "energy_above_hull_meV_per_atom": 0, "magnetic_order": "none"}, "notes_on_the_results": {"notes": ["Aligned by the mean electrostatic potential, HSE06's valence-band top lies 0.35 eV below r²SCAN+rVV10's, and its conduction-band bottom 0.36 eV above r²SCAN+rVV10's, whose gap is 1.16 eV with the supercell's settings. Unless it is said below, a deep level stays put while those edges move, so its depth changes by that edge's shift.", "At a charge of 0, one Se atom nearby moves 1.0 Å, to lie between two empty sites, and then has 2 Nb at 2.47 Å. At a charge of −2, its nearest Se (at first 2.28 Å away) moves about 0.95 Å inwards, and its 2 nearest Nb (at first 2.62 Å away) move about 0.1 Å outwards.", "At a charge of −2 the defect can capture a hole from the valence-band top, which frees 1.33 eV. Its luminescence isn't settled, since its level (−1/−2) turns on whether one of its orbitals moves with a band edge, which is in doubt, so these numbers are only for information. The atoms then move, by 3.2 amu^½ Å in mass-weighted distance, and give 0.49 eV to phonons, so the emission peaks at 0.84 eV. Of that relaxation, 0.03 eV is the correction for the cell's size, mostly for the ions' polarisation beyond it. The motion and its forces are only those within the cell. By the forces that set off that motion, the phonons' mean energy is 20 meV, and so the Huang–Rhys factor is 25. That makes the band 0.23 eV wide at half its height in the cold, and 0.38 eV at 300 K. The two states' parabolas cross 0.36 eV up, which is the classical barrier to capture without light. Any error in HSE06's gap passes into these energies. This capture is at the level (−1/−2), 1.33 eV above the valence-band top and 0.55 eV below the conduction-band bottom. That isn't among the levels above, since the state at a charge of −1 misses being stable by 0.29 eV where it comes nearest. In that state, with one unpaired electron and 80% of the atoms' spin on four Se, one Se atom nearby moves 1.0 Å, to lie between two empty sites, and then has 2 Nb at 2.47 Å.", "At a charge of −2, but for the move of the conduction-band bottom to HSE06's, electrons are bound hardly more deeply than in the perfect crystal, if at all, and may lie on the host. So that charge isn't counted. The charge −1 misses being stable by 0.29 eV. But its electron is taken to move with the conduction-band bottom from r²SCAN to HSE06, which adds 0.36 eV, while those at −2 aren't, in much the same structure. So it may be stable, and its energy and levels aren't settled. Whether a charge more negative than 0 is stable isn't known, since that turns on an energy that this method can't give.", "These numbers aren't settled, and are only for information. With the Fermi level at the valence-band top, the formation energy came out at 2.16 eV at a charge of −1 and 3.48 eV at −2. Counted from the valence-band top, the runs put the level (0/−2) at 1.61 eV."]}, "run_times": {"this_property": ["Our DFT code, r²SCAN single point, 2 runs (10 atoms): 7 s (48 k-points) and 22 s (180 k-points) on 4 vCPUs.", "Our DFT code, r²SCAN single point with band energies, 4 runs (10 atoms): from 10 s (100 k-points, bands at 4 k-points) to 38 s (48 k-points, bands at 190 k-points) on 4 vCPUs (Intel Xeon), summing to 90 s.", "Our DFT code, HSE06 single point with band energies (10 atoms, 72 k-points, bands at 3 k-points): 4.8 min on 16 vCPUs (Intel Xeon Platinum 8259CL).", "Our DFT code, r²SCAN DFPT Γ-point phonons, permittivity and Born charges with their ground state (10 atoms, 100 k-points, further k-points of its own for the field's response): 57 s on 16 vCPUs (AMD EPYC).", "pydefect, finite-size charge corrections, 13 runs: 2 s each on 4 vCPUs (Intel Xeon), summing to 26 s.", "Its runs, timed or not, include those on the perfect crystal, and any on an element, but not those behind its hull of competing phases."]}}